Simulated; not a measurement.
{"formula": "BaAcAgS3", "space_group": "Cmcm", "property": "relaxed structure and formation energy", "method": {"name": "r²SCAN+rVV10", "program": "dft", "known_error": "On compounds with a large volume per atom in our tests, it missed measured formation enthalpies by 0.06 eV per atom and volumes by 1.7% on average."}, "notes": ["A learned potential took the relaxation's first steps, and DFT finished it. No distortion of lower symmetry was looked for, except any that an order of spins or orbitals brings, so the crystal may be unstable against one.", "The values with spin–orbit coupling rest on a further run, with no atom moved. All the others leave it out.", "The hull is built from a list of measured and predicted phases of these elements, in the same method. Most of those were relaxed by a learned potential and then loosely by DFT, which in a few left the potential's cell as it was.", "In our tests the cohesive energies of 22 transition metals missed by 0.4 eV per atom on average, and a compound carries its elements' errors in proportion.", "A label such as S1 counts that element's sites, in the structure's order.", "Actinium has no stable isotope, so this crystal is radioactive.", "r²SCAN+rVV10 puts Cu's and Ag's filled d levels too high, so such a compound's gap is typically 0.6 to 1.1 eV too narrow, and can close."], "structure": {"cell": {"a": 4.309, "b": 13.685, "c": 11.079}, "sites": [["Ag", "4c", 0, 0.4724, 0.25], ["Ba", "4c", 0, 0.7483, 0.25], ["Ac", "4a", 0, 0, 0], ["S", "4c", 0, 0.0808, 0.25], ["S", "8f", 0, 0.3585, 0.069]], "relaxed_in": "r²SCAN+rVV10", "before_relaxation": {"source": "a calculated one from the Alexandria database", "space_group": "Cmcm", "cell": {"a": 4.333, "b": 13.911, "c": 11.182}, "sites": [["Ag", "4c", 0, 0.4745, 0.25], ["Ba", "4c", 0, 0.7496, 0.25], ["Ac", "4a", 0, 0, 0], ["S", "4c", 0, 0.0818, 0.25], ["S", "8f", 0, 0.3613, 0.0698]]}}, "values": {"formation_energy_eV_per_atom": -1.938, "energy_above_hull_meV_per_atom": 9, "cohesive_energy_eV_per_atom": 5.02, "band_gap_eV": 2.31, "gap_is_direct": false, "least_direct_gap_eV": 2.57, "density_g_per_cm3": 5.78, "volume_Å3_per_atom": 27.22, "magnetic_order": "none", "formation_energy_with_spin_orbit_eV_per_atom": -1.936, "band_gap_with_spin_orbit_eV": 2.29, "least_direct_gap_with_spin_orbit_eV": 2.57, "dimensions_of_bonding": 3, "is_polar": false, "nearest_neighbours_Å": {"Ag–S": 2.54, "Ac–S": 2.98, "Ba–S": 3.15}, "neighbours": {"Ag": "4 S (2 at 2.54 and 2 at 2.62 Å) and 4 Ac at 3.53 Å [AgS₄ tetrahedron, angles 104 to 111°]", "Ba": "8 S (2 at 3.15, 4 at 3.31 and 2 at 3.82 Å) and 3 Ag (2 at 3.75 and 1 at 3.78 Å) [1 more S at 4.55 Å]", "Ac": "6 S (2 at 2.98 and 4 at 3.00 Å) and 4 Ag at 3.53 Å [AcS₆ octahedron]", "S1": "2 Ag at 2.62 Å (111° apart), 2 Ac at 2.98 Å and 2 Ba at 3.15 Å", "S2": "1 Ag at 2.54 Å, 2 Ac at 3.00 Å and 3 Ba (2 at 3.31 and 1 at 3.82 Å)"}, "lowest_mixture_of_other_formulas": [{"formula": "BaAc2S4", "space_group": "I-42d", "share_of_atoms": 0.467, "formation_energy_eV_per_atom": -2.563, "structure_is_by_analogy": true}, {"formula": "Ba2AcAg5S6", "space_group": "C2/m", "share_of_atoms": 0.467, "formation_energy_eV_per_atom": -1.258, "structure_is_by_analogy": true}, {"formula": "BaS", "space_group": "Fm-3m", "share_of_atoms": 0.067, "formation_energy_eV_per_atom": -2.448, "structure_is_from": "the Materials Project"}], "energy_above_that_mixture_meV_per_atom": 9}, "notes_on_the_results": {"notes": ["Through its 4 S, Ag shares edges with 3 Ba and 4 Ac, and corners with 2 Ag (Ag–S–Ag 111°) and 4 Ba. Through its 8 S, Ba shares faces with 2 Ba, edges with 3 Ag, 4 Ba and 6 Ac, and corners with 4 Ag and 4 Ac. Through its 6 S, Ac shares edges with 4 Ag, 6 Ba and 2 Ac, and corners with 4 Ba and 2 Ac (Ac–S–Ac 136°).", "The formation energy is relative to fcc Ag, bcc Ba, fcc Ac and orthorhombic S₈.", "Another structure of this formula, one built by analogy with a form of BaTbAgS₃, in space group C2/m, lies 45 meV per atom above the crystal.", "No moments survive from a start with parallel spins.", "The band gap is indirect, from Γ to the zone-boundary point k = (0, 1, 0). The least direct gap lies at a point near k = (0, 0.83, 0). Here k is in the reciprocal axes of the conventional cell."]}, "run_times": {"relaxation_and_ground_state": ["The learned potential PET-MAD, first guess at the structure, which DFT may not use (12 atoms): 10 s on 4 vCPUs (Intel Xeon).", "r²SCAN+rVV10 single point, 3 runs (12 atoms): from 31 s (24 k-points) to 71 s (24 k-points, spin-polarised) on 4 vCPUs, summing to 2.3 min.", "r²SCAN+rVV10 relaxation (12 atoms, 24 k-points, 6 steps): 2.2 min on 4 vCPUs (AMD EPYC).", "r²SCAN+rVV10 single point with band energies (12 atoms, 40 k-points, bands at 52 k-points): 15 s on 16 vCPUs (AMD EPYC).", "r²SCAN+rVV10 single point with band energies, 2 runs (12 atoms, 40 k-points, bands at 8 k-points): 28 to 31 s each on 4 vCPUs.", "r²SCAN+rVV10+SOC single point with band energies (12 atoms, 24 k-points, bands at 10 k-points): 53 s on 16 vCPUs (AMD EPYC).", "Together these used 41 vCPU-minutes."]}}